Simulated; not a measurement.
{"what": "the O 1s XPS line, atom by atom", "series": ["the O 1s line in this stack, by the atom's bonds and depth, with typical atoms of the commonest and the most unlike bondings", "the core lines of SiO₂ on Si(001) (model 3) and of stacks of the same bonding, by the channel's share of Ge"], "stack": "SiO₂ on strained Si₀.₇₅Ge₀.₂₅(001)", "model": "The clean cell has 208 atoms and is 10.9 × 10.9 Å in the plane. It repeats 18 Å of Si₀.₇₅Ge₀.₂₅ and 12 Å of amorphous SiO₂, with no vacuum. In the plane the Si₀.₇₅Ge₀.₂₅ has r²SCAN's lattice constant of Si (a = 5.444 Å). The alloy is ordered, but its atoms that bond to the film's anions are all Si, and so are those that bear H. Its band edges are those of a 16-atom cell of another order, which in r²SCAN lay within 0.06 eV (about 10% of the gap) of the mean of six random 64-atom ones. The film is one small, fully bonded network of about 2.2 g/cm³, which stands in for the glass. The channel's atoms with one, two and three bonds to O number 2, 5 and 2 at interface 1, and 2, 5 and 0 at interface 2. The cell has the bonds of a model of SiO₂ on Si(001). That is one of 48 networks that were annealed by switching bonds under a model of springs, with six H atoms on chosen sorts of site. The learned potential PET-MAD relaxed the lowest, and r²SCAN chose among eight for a low energy, a clean gap, a small field in the channel and a usual density. The cell was aged until 47 anneals and pushes with PET-MAD proposed nothing that r²SCAN put 0.01 eV lower. r²SCAN then relaxed its atoms and its period. A real interface has many local structures, and this is only one. The disorder of so small a cell leaves a built-in field of about 0.5 V/nm in the film, in HSE06, which shifts its levels with depth. The alloy's order has two planes of pure Si and two of half Ge in turn, which a trend with depth will follow. The three planes beside interface 2 have no Ge.", "method": "XPS binding energies by ΔSCF in VASP 6.6.1, with plane waves to 420 eV and PAW potentials, in the screened hybrid HSE06, the meta-GGA r²SCAN and the GGA PBEsol, each self-consistent. A binding energy is the total energy with one core electron taken from one atom, less the ground state's, with the atoms held. The valence electrons relax about the hole. The hole is spherical and has no spin, and the other core electrons are frozen, so there are no multiplets, spin–orbit splittings, satellites or widths. The structures were relaxed beforehand in our DFT code's HSE06. The runs have the one k-point (¼, ¼, ¼). The electron leaves the cell, and the hole's periodic images are removed by this study's own solution of Komsa and Pasquarello's model, with the layers' calculated optical permittivities. That leaves a lone hole at its nearest interface, with the thick layer on each side going on for ever, and with any layer of under 8.5 Å between them as it is. No layer has free carriers. The PAW files are Ge_d_GW, H, O and Si_GW. VASP's warning from BRMIX comes once, as a charged cell's run starts from neutral atoms' densities, and is harmless there. Where mixing didn't settle, a run went on by direct minimisation, and any error from FEXCP is that first try's.", "known_errors": "Against measurements, this study's HSE06 values (r²SCAN's at metals) were off on average by 0.32 eV (28.4%) in 55 shifts of atoms at interfaces or defects (with the right sign in 50 of the 51 of 0.3 eV or more), 0.33 eV (12.1%) in 16 shifts between layers (with the right sign in 16 of the 16 of 0.3 eV or more) and 0.42 eV (42% of a typical shift of 1 eV) in 38 lines counted from another element's or from a metal's Fermi level. Our marks are 25% with nine right signs in ten for each of the first two groups, and 0.5 eV for the third. By those, the first misses. Without GeO₂'s values, whose miss led us to change Ge's PAW file, the first group was 0.29 eV (26.6%) off, and the first misses. 49 more measured values have no calculated one. A measured peak's assignment to a bonding is itself often inferred, and some were measured on another shell, as Ga's and Ge's 3d. Of the shifts in the first two groups, O's 12 were 0.50 eV (32.1%) off. As a test of the frozen core, HSE06's shifts between gas molecules were set against all-electron ΔSCF in PySCF: O 1s was, on average over 15 shifts, 0.02 eV (1%) off. In r²SCAN, a cell of twice the area moved six shifts in three clean stacks by up to 0.04 eV (4% of a shift of 1 eV), and a 4 × 4 mesh of k-points by up to 0.01. A shift between two layers includes this model's interface dipole. Its error can only be judged from the band offsets, which have the functional's own error too.", "conventions": "A shift is positive where the binding energy is higher, and counts from a layer's mean line in the clean stack: O 1s from that of the amorphous SiO₂. A mean line is that of the layer's regular inner atoms, with their mean initial state and the mean screening of up to three of them. A shift's initial-state part is that of the core's Kohn–Sham level in the ground state, and its final-state part is the rest, which comes from how the hole is screened. Each binding energy is calculated as a difference from the same line in a gas, and put on an absolute scale by the measured O 1s at 539.9 eV in H₂O (as given in Huang, J. Chem. Theory Comput., 20, 7990, 2024). A shift uses no measured value. The valence edge of Si₀.₇₅Ge₀.₂₅ is its bulk's, at the layer's middle in the clean stack, in each functional's own bands, and a crystal's includes spin–orbit coupling. Its distance from this cell's last filled level is our DFT code's, with r²SCAN's for PBEsol. A measurement from the Fermi level is higher by that level's height over the edge. An IAO charge is an atom's charge in our DFT code's intrinsic atomic orbitals, in HSE06, without the hole. Atoms keep their numbers in the clean stack. A depth counts from the plane that divides two layers, which an interface's own atoms can lie on either side of. Both interfaces are strained Si₀.₇₅Ge₀.₂₅(001) under SiO₂.", "mean_lines": [{"line": "O 1s", "layer": "amorphous SiO₂", "inner_atoms": 28, "of_which_a_hole_counts_in_the_mean": 3, "shift_eV": "the zero", "O 1s binding energy from the valence edge of Si₀.₇₅Ge₀.₂₅, eV": {"HSE06": 532.59, "r²SCAN": 532.88, "PBEsol": 533.03}, "standard_deviation_of_their_initial_state_shifts_in_PBEsol_eV": 0.15, "slope_of_the_layer's_initial_state_shifts_along_z_in_PBEsol_eV_per_nm": 0.67, "part of the line that is screening by the other layers, in the continuum model, eV": -0.24}], "atoms_with_a_hole": [{"atom": "O208", "place": "0.3 Å into the Si₀.₇₅Ge₀.₂₅ from interface 1", "bonds_angstrom": {"Si99": 1.637, "Si98": 1.648}, "bond_angles_degrees": [141], "iao_charge": -0.88, "O 1s shift, eV": {"HSE06": -1.36, "r²SCAN": -1.34, "PBEsol": -1.33}, "parts_of_PBEsol's_shift_eV": {"initial_state": 0.06, "final_state": -1.39}}, {"atom": "O114", "place": "5.3 Å into the amorphous SiO₂ from interface 1", "bonds_angstrom": {"H115": 0.96, "Si124": 1.611}, "bond_angles_degrees": [121], "iao_charge": -0.86, "O 1s shift, eV": {"HSE06": -0.17, "r²SCAN": -0.18, "PBEsol": -0.23}, "parts_of_PBEsol's_shift_eV": {"initial_state": -0.58, "final_state": 0.35}}, {"atom": "O147", "place": "5.7 Å into the amorphous SiO₂ from interface 1", "bonds_angstrom": {"Si126": 1.608, "Si121": 1.613}, "bond_angles_degrees": [144], "iao_charge": -0.93, "O 1s shift, eV": {"HSE06": -0.01, "r²SCAN": -0.01, "PBEsol": 0.0}, "parts_of_PBEsol's_shift_eV": {"initial_state": -0.06, "final_state": 0.06}}, {"atom": "O180", "place": "5.4 Å into the amorphous SiO₂ from interface 2", "bonds_angstrom": {"Si119": 1.607, "Si132": 1.618}, "bond_angles_degrees": [136], "iao_charge": -0.92, "O 1s shift, eV": {"HSE06": -0.03, "r²SCAN": -0.04, "PBEsol": -0.04}, "parts_of_PBEsol's_shift_eV": {"initial_state": -0.04, "final_state": 0.0}}, {"atom": "O164", "place": "4.7 Å into the amorphous SiO₂ from interface 2", "bonds_angstrom": {"Si119": 1.607, "Si130": 1.618}, "bond_angles_degrees": [157], "iao_charge": -0.92, "O 1s shift, eV": {"HSE06": 0.14, "r²SCAN": 0.15, "PBEsol": 0.13}, "parts_of_PBEsol's_shift_eV": {"initial_state": 0.18, "final_state": -0.05}}], "agreement_of_the_functionals_on_those_shifts": {"margin": 0.1, "all methods": {"on_each_atom's_sign": {"agree": 3, "disagree": 0, "too_close_to_tell": 2}, "on_each_pair's_order": {"agree": 9, "disagree": 0, "too_close_to_tell": 1}}, "r²SCAN against HSE06": {"on_each_atom's_sign": {"agree": 3, "disagree": 0, "too_close_to_tell": 2}, "on_each_pair's_order": {"agree": 9, "disagree": 0, "too_close_to_tell": 1}, "mean_difference": 0.002, "mean_absolute_difference_as_percent_of_the_mean_size": 2.9, "mean_absolute_difference_in_changes_between_atoms_as_percent_of_their_mean_size": 2.5}, "PBEsol against HSE06": {"on_each_atom's_sign": {"agree": 3, "disagree": 0, "too_close_to_tell": 2}, "on_each_pair's_order": {"agree": 9, "disagree": 0, "too_close_to_tell": 1}, "mean_difference": -0.008, "mean_absolute_difference_as_percent_of_the_mean_size": 7.0, "mean_absolute_difference_in_changes_between_atoms_as_percent_of_their_mean_size": 6.3}}, "PBEsol's initial-state shifts of all the O atoms, with no hole": [{"layer": "amorphous SiO₂", "bonded_to": "one H and one Si", "atoms": 1, "mean_eV": -0.58}, {"layer": "amorphous SiO₂", "bonded_to": "two Si", "atoms": 68, "mean_eV": 0.04, "range_eV": [-0.26, 0.36]}], "median minutes for one hole on 32 CPUs, with each functional starting from the last one's orbitals": {"PBEsol": 4.1, "r²SCAN": 5.8, "HSE06": 21.9}, "run_times": ["single points of the ground state in VASP, in PBEsol, then r²SCAN, then HSE06 (208 atoms): 2,430 s on 32 vCPUs (AMD EPYC).", "single points with a core hole in VASP, in PBEsol, then r²SCAN, then HSE06, 5 runs (208 atoms): 1,580 to 2,372 s each on 32 vCPUs (AMD EPYC, Intel Xeon)."]}